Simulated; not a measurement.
{"formula": "VFe4Au", "space_group": "F-43m", "property": "optical response and colour of a metal", "method": {"name": "r²SCAN", "program": "dft", "known_error": "In our tests on 21 metals, its reflectance near 633 nm missed the measured one by 4 percentage points in the median, but by 19 to 28 in copper, TiN and AuAl₂, and in an earlier test by 38 in VN."}, "notes": ["The spectrum is that of independent particles, without local fields or spin–orbit coupling. The free electrons' damping isn't calculated, but taken as 0.1 eV. The transitions between bands are smeared by 0.1 eV, and their lifetimes, which would smooth peaks and dips, are left out.", "A reflectance is a flat surface's at normal incidence, and the colour is that of its mirror reflection in daylight. They and ε are means over polarisations. The film is free-standing and has that mean ε, and the sunlight is AM1.5G. The sphere is far smaller than the wavelength, and a value for a range is a mean over photon energy.", "These are the figures of the magnetic order that is given, and can change much with that order. The plasma energy and colour can be far off if the moments are false.", "The lowest plasmon is taken as the first energy at which ε₁ rises through zero with an ε₂ under 2, or under 5 if that zero is sharp. The strongest peak of energy loss can lie far higher. Over 8 eV ε₁ often grazes zero, so the plasmon can be many eV wide, and another zero could have counted. Its energy hasn't been tested against measurement.", "The remaining notes are on the crystal's structure and ground state.", "r²SCAN puts the magnetic metals Cr, Fe and Co too low in energy beside many of their compounds, so one that has been made can seem unstable, most of all where that element is among its competing phases.", "r²SCAN can give a metal moments that are too large, or that the real one lacks, and can choose the wrong order."], "structure": {"cell": {"a": 6.817}, "sites": [["V", "4a", 0, 0, 0], ["Fe", "16e", 0.6259, 0.6259, 0.6259], ["Au", "4c", 0.25, 0.25, 0.25]], "relaxed_in": "r²SCAN", "starting_structure": "a calculated one from the Alexandria database"}, "values": {"unscreened_plasma_energy_of_free_electrons_eV": 4.05, "lowest_plasmon_eV": 11.15, "interband_onset_eV": null, "reflectance_percent": {"450 nm": 58, "550 nm": 59, "633 nm": 55, "650 nm": 56}, "permittivity_at_633_nm": {"ε1": 0.46, "ε2": 22}, "interband_ε2": {"0.5 eV": 22, "0.75 eV": 65, "1 eV": 64, "1.25 eV": 39, "1.5 eV": 35, "2 eV": 23, "3 eV": 17, "5 eV": 7.0}, "colour_CIELAB": {"L*": 80, "a*": -2, "b*": 0, "C*": 2}, "sunlight_absorbed_by_an_opaque_piece_percent": 38, "daylight_through_a_10_nm_film_percent": 18, "absorption_of_a_small_sphere_in_water_um2_per_um3": {"400 to 700 nm": 13, "700 to 1350 nm": 4.0}, "mean_interband_ε2_from_800_to_2500_nm": 49}, "ground_state": {"method": "r²SCAN", "program": "dft", "energy_above_hull_meV_per_atom": 79, "magnetic_order": "ferrimagnetic"}, "notes_on_the_results": {"notes": ["The mean ε₁ first rises through zero at 0.48 eV, but with an ε₂ of 35 that is too damped to count as a plasmon. The lowest zero that is sharp, or has little loss, is the plasmon at 11.15 eV.", "Up to 8 eV, the mean ε₂ of the transitions between bands has a local peak of 79 at 0.9 eV. It is already over 1 at 0.3 eV, the lowest energy that is looked at, so no onset is given. A clear window, in which it stays under 1 just above the plasmon, is looked for only where the plasmon lies under 5 eV.", "The absorption of a small sphere of it in water has no strong, clear peak between 0.5 and 5 eV, but rises to 76 μm² per μm³ by 5 eV. The sphere's plasmon needs ε₁ near −3.5 and a small ε₂."]}, "run_times": {"this_property": ["r²SCAN single point with independent-particle optics (6 atoms, 10×10×10 k-mesh, 104 bands, k·p interpolation between the k-points, spin-polarised): 81 s on 4 vCPUs (Intel Xeon)."]}}